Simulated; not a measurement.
{"formula": "Mg8RuAg2", "space_group": "C2/m", "property": "optical response and colour of a metal", "method": {"name": "r²SCAN", "program": "dft", "known_error": "In our tests on 21 metals, its reflectance near 633 nm missed the measured one by 4 percentage points in the median, but by 19 to 28 in copper, TiN and AuAl₂, and in an earlier test by 38 in VN."}, "notes": ["The spectrum is that of independent particles, without local fields or spin–orbit coupling. The free electrons' damping isn't calculated, but taken as 0.1 eV. The transitions between bands are smeared by 0.1 eV, and their lifetimes, which would smooth peaks and dips, are left out.", "A reflectance is a flat surface's at normal incidence, and the colour is that of its mirror reflection in daylight. They and ε are means over polarisations. The film is free-standing and has that mean ε, and the sunlight is AM1.5G. The sphere is far smaller than the wavelength, and a value for a range is a mean over photon energy.", "The lowest plasmon is taken as the first energy at which ε₁ rises through zero with an ε₂ under 2, or under 5 if that zero is sharp. The strongest peak of energy loss can lie far higher. Over 8 eV ε₁ often grazes zero, so the plasmon can be many eV wide, and another zero could have counted. Its energy hasn't been tested against measurement."], "values": {"unscreened_plasma_energy_of_free_electrons_eV": 4.6, "least_unscreened_plasma_energy_over_polarisations_eV": 3.25, "polarisation_of_plasmon_and_onset": "in the direction in which the crystal conducts best", "lowest_plasmon_eV": 11.24, "interband_onset_eV": null, "reflectance_percent": {"450 nm": 68, "550 nm": 67, "633 nm": 68, "650 nm": 68}, "permittivity_at_633_nm": {"ε1": -12, "ε2": 20}, "interband_ε2": {"0.5 eV": 81, "0.75 eV": 69, "1 eV": 48, "1.25 eV": 33, "1.5 eV": 26, "2 eV": 19, "3 eV": 9.4, "5 eV": 2.5}, "plasmonic_quality_−ε1/ε2_at_633_nm": 0.62, "colour_CIELAB": {"L*": 85, "a*": -1, "b*": -1, "C*": 1}, "sunlight_absorbed_by_an_opaque_piece_percent": 29, "daylight_through_a_10_nm_film_percent": 22, "width_of_hyperbolic_range_eV": 0.0, "absorption_of_a_small_sphere_in_water_um2_per_um3": {"400 to 700 nm": 15, "700 to 1350 nm": 3.8}, "mean_interband_ε2_from_800_to_2500_nm": 50}, "structure": {"cell": {"a": 14.895, "b": 4.587, "c": 6.806, "beta": 113.8}, "sites": [["Mg", "4i", 0.1109, 0, 0.4259], ["Mg", "4i", 0.1604, 0, 0.9132], ["Mg", "4i", 0.3311, 0, 0.7803], ["Mg", "4i", 0.4774, 0, 0.2238], ["Ru", "2a", 0, 0, 0], ["Ag", "4i", 0.3063, 0, 0.3306]], "relaxed_in": "r²SCAN", "starting_structure": "a calculated one from the Alexandria database"}, "ground_state": {"method": "r²SCAN", "program": "dft", "energy_above_hull_meV_per_atom": 63, "magnetic_order": "none"}, "notes_on_the_results": {"notes": ["The free electrons' plasma energy is 4.60 eV (5.2 at 3° from c, 5.1 along b and 3.2 nearly perpendicular to the bc plane). The plasmon is given for light polarised in the direction in which the crystal conducts best. With the transitions between bands, the lowest plasmon lies at 11.24 eV, where that polarisation's ε₁ rises through zero and ε₂, with the free electrons' part, is 0.73.", "For light polarised in the direction in which the crystal conducts best, the ε₂ of the transitions between bands is already over 1 at 0.3 eV, the lowest energy that is looked at, so no onset is given. A clear window, in which it stays under 1 just above the plasmon, is looked for only where the plasmon lies under 5 eV.", "At 633 nm, depending on the polarisation, the reflectance runs from 66 to 70%, a contrast of 5 points by the unrounded values.", "The absorption of a small sphere of it in water has no strong, clear peak between 0.5 and 5 eV, but rises to 208 μm² per μm³ by 5 eV. The sphere's plasmon needs ε₁ near −3.5 and a small ε₂.", "From 0.43 eV to 0.85 eV, ε₁ is negative for one polarisation and positive for another. But to count as hyperbolic it has to be larger in size than ε₂ in both, and no such range is 0.05 eV wide. Within that stretch it comes nearest at 0.63 eV, where ε is −62 + 81i along c and 16 + 78i perpendicular to the bc plane."]}, "run_times": {"this_property": ["r²SCAN single point with independent-particle optics (11 atoms, 320 k-points, 80-point k-mesh for the optics, 137 bands, k·p interpolation between the k-points): 28 s on 16 vCPUs (AMD EPYC)."]}}